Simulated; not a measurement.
{"formula": "SrCuAgSn2", "space_group": "I-4m2", "property": "relaxed structure and formation energy", "method": {"name": "r²SCAN", "program": "dft", "known_error": "On alloys and other crystals with few anions or none in our tests, it missed measured formation enthalpies by 0.05 eV per atom and volumes by 1.5% on average. Its competing phases and elements may have used any of our builds. Put on one zero, their energies agreed within 0.13 meV per atom in nine of ten, but about one magnetic run in fifty ended in another state."}, "notes": ["A learned potential took the relaxation's first steps, and DFT finished it. No distortion of lower symmetry was looked for, except any that an order of spins or orbitals brings, so the crystal may be unstable against one.", "The values with spin–orbit coupling rest on a further run, with no atom moved. All the others leave it out.", "The hull is built from a list of measured and predicted phases of these elements, in the same method. Most of those were relaxed by a learned potential and then loosely by DFT, which in a few left the potential's cell as it was.", "In our tests the cohesive energies of 22 transition metals missed by 0.4 eV per atom on average, and a compound carries its elements' errors in proportion.", "The states at the Fermi level are averaged over about 0.1 eV.", "The formation energy is relative to fcc Sr (ferromagnetic in r²SCAN, unlike the real metal; the moments lower that metal by about 8 meV per Sr atom), fcc Cu, fcc Ag and grey Sn.", "Our list of phases has no other structure of this formula, so none was compared.", "r²SCAN puts grey tin, the reference for Sn, about 0.1 eV per atom too far below white tin, the metal (against the real difference in Mehl et al., arXiv:2010.07168). So a metal's formation energy can be about 0.1 eV too high for each Sn atom, as our fit to measured intermetallics also finds, with a wide scatter. That changes its energy above the hull only where elemental Sn is a competing phase."], "structure": {"cell": {"a": 4.629, "c": 11.285}, "sites": [["Sr", "2a", 0, 0, 0], ["Cu", "2c", 0, 0.5, 0.25], ["Ag", "2d", 0, 0.5, 0.75], ["Sn", "4e", 0, 0, 0.3733]], "relaxed_in": "r²SCAN", "before_relaxation": {"source": "a calculated one from the Alexandria database", "space_group": "I-4m2", "cell": {"a": 4.685, "c": 11.356}, "sites": [["Sr", "2a", 0, 0, 0], ["Cu", "2c", 0, 0.5, 0.25], ["Ag", "2d", 0, 0.5, 0.75], ["Sn", "4e", 0, 0, 0.3735]]}}, "values": {"formation_energy_eV_per_atom": -0.337, "energy_above_hull_meV_per_atom": 41, "cohesive_energy_eV_per_atom": 3.35, "band_gap_eV": 0.0, "states_at_fermi_level_per_eV_per_atom": 0.32, "unenhanced_sommerfeld_coefficient_mJ_per_K2_per_mol_of_atoms": 0.74, "density_g_per_cm3": 6.82, "volume_Å3_per_atom": 24.18, "magnetic_order": "none", "formation_energy_with_spin_orbit_eV_per_atom": -0.338, "band_gap_with_spin_orbit_eV": 0.0, "states_at_fermi_level_with_spin_orbit_per_eV_per_atom": 0.32, "dimensions_of_bonding": 3, "is_polar": false, "nearest_neighbours_Å": {"Ag–Sn": 2.7, "Cu–Sn": 2.7, "Sr–Sn": 3.57}, "neighbours": {"Sr": "8 Sn at 3.57 Å, 4 Cu at 3.65 Å and 4 Ag at 3.65 Å [2 more Sn at 4.21 Å]", "Cu": "4 Sn at 2.70 Å, 4 Ag at 3.27 Å and 4 Sr at 3.65 Å", "Ag": "4 Sn at 2.70 Å, 4 Cu at 3.27 Å and 4 Sr at 3.65 Å", "Sn": "2 Cu at 2.70 Å, 2 Ag at 2.70 Å, 1 Sn at 2.86 Å and 4 Sr at 3.57 Å [1 more Sr at 4.21 Å]"}, "lowest_mixture_of_other_formulas": [{"formula": "SrAg2Sn2", "space_group": "I4/mmm", "share_of_atoms": 0.5, "formation_energy_eV_per_atom": -0.381, "structure_is_from": "the Materials Project"}, {"formula": "SrCu2Sn2", "space_group": "C2/m", "share_of_atoms": 0.5, "formation_energy_eV_per_atom": -0.374, "structure_is_from": "the Materials Project"}], "energy_above_that_mixture_meV_per_atom": 41}, "notes_on_the_results": {"notes": ["No lower state came from starting with parallel spins."]}, "run_times": {"relaxation_and_ground_state": ["The learned potential PET-MAD, first guess at the structure, which DFT may not use (5 atoms): 14 s on 4 vCPUs (AMD EPYC).", "r²SCAN single point, 5 runs (5 atoms): from 9 s (75 k-points, spin-polarised) to 17 s (864 k-points) on 4 vCPUs (AMD EPYC), summing to 58 s.", "r²SCAN relaxation (5 atoms, 400 k-points, 5 steps): 17 s on 4 vCPUs (AMD EPYC).", "r²SCAN single point with band energies (5 atoms, 400 k-points, bands at 153 k-points): 24 s on 4 vCPUs (AMD EPYC).", "r²SCAN single point with density of states (5 atoms, 147 k-points, 1,176-point k-mesh for the density of states): 18 s on 4 vCPUs (AMD EPYC).", "r²SCAN+SOC single point with density of states (5 atoms, 147 k-points, 1,176-point k-mesh for the density of states): 15 s on 16 vCPUs (AMD EPYC).", "Together these used 13 vCPU-minutes."]}}